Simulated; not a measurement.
{"material": "amorphous Si₀.₅Ta₀.₅O₁.₉₃N₀.₂₁ on GaN", "family": "amorphous insulators on GaN and silicon carbide", "design": {"channel": "GaN", "host": "Si", "guest": "Ta", "share": 0.5, "nitrogen": 0.1}, "what": "one cell of amorphous Si₀.₅Ta₀.₅O₁.₉₃N₀.₂₁", "formula": "Ta17N7O66Si17", "method": "Quenched from the melt with the learned potential PET-MAD, which also gave the vibrations, and relaxed with its cell in r²SCAN (our DFT code). The gap with vibrations is from one snapshot, so its difference from the gap at rest is noisy. A gap is at Γ. It passes over one filled level for every 20 anions, and up to as many empty ones that are spread over fewer than ten atoms. The optical permittivity is from r²SCAN in VASP.", "check_against_measurements": {"summary": "Barriers for holes were compared with 18 photoemission values from three groups, mostly of simple oxides on GaN. A change of insulator within one group's values was 0.63 eV off, against 1.03 eV for predicting no change, but among the metal oxides alone it was hardly better than predicting no change. Barriers for electrons failed the same check (1.6 eV off, no better than no change), and oxynitrides, the interface's own dipole and the other properties are unchecked.", "properties": {"barrier for holes": {"bar": "missed, with an error in a change of 0.63 eV, where 0.5 was allowed and predicting no change gives 1.03", "least_change_taken_as_resolved": "0.65 eV"}}, "failed": {"barrier for electrons": "an error in a change of 1.63 eV, against a bar of 0.50 and 1.60 for predicting no change"}}, "known_limit": "Against 12 measured cases on GaN and SiC, ten of this method's conduction edges were within about 0.8 eV, as often high as low. MgO's was about 3 eV too low, and that of an oxide of Al and Ti 1.5 eV too high. So a change in the barrier for electrons between insulators was no better than predicting none.", "caveats": ["By our own rule, a cell is partly crystallised if its cations' strongest Bragg peak is over half a perfect crystal's. Glassy ones have 0.15 to 0.4 of it, and some lie between.", "The hybrid's gaps of these glasses can miss those of real films by about 2 eV either way. Silica's is 9.9 eV against a measured 8.9 (Afanas'ev and Stesmans, 2000), and MgO's barriers on GaN are 2.3 eV for holes and 0.1 for electrons, against a measured 1.2 and 2.8 (Supardan and colleagues, 2019)."], "quench_ps": 13.8, "partly_crystallised": false, "density_g_cm3": 4.759, "optical_permittivity_zz": 3.034, "gap_ev": {"r2scan": 3.781, "hse06": 4.806, "dielectric_dependent_pbe0": 6.297, "dielectric_dependent_pbe0_with_vibrations": 6.119}, "cations": {"Si": {"anions_around": 4.0, "median_bond_angstrom": 1.621}, "Ta": {"anions_around": 5.118, "median_bond_angstrom": 1.941}}, "largest_force_left_ev_angstrom": 0.044, "structure_from_learned_potential": {"lattice_angstrom": [[11.804, 0.0, 0.0], [0.0, 11.804, 0.0], [0.0, 0.0, 11.804]], "sites_fractional": [["Si", 0.6626, 0.85, 0.2831], ["O", 0.6801, 0.1218, 0.9169], ["O", 0.7487, 0.1261, 0.1113], ["Si", 0.2435, 0.2846, 0.3688], ["O", 0.9675, 0.8793, 0.1626], ["O", 0.05, 0.1492, 1.0], ["O", 0.0435, 0.2845, 0.1858], ["O", 0.8618, 0.2562, 0.9565], ["O", 0.8436, 0.943, 0.9751], ["O", 0.4413, 0.1992, 0.8363], ["O", 0.7571, 0.8157, 0.3752], ["O", 0.6001, 0.5029, 0.9223], ["O", 0.9033, 0.8211, 0.5514], ["O", 0.4812, 0.1076, 0.0252], ["Ta", 0.1486, 0.1657, 0.1303], ["Si", 0.3918, 0.7497, 0.5038], ["O", 0.5638, 0.3046, 0.5067], ["O", 0.0761, 0.4042, 0.6777], ["Si", 0.8704, 0.3435, 0.4901], ["Ta", 0.6382, 0.767, 0.8682], ["O", 0.5871, 0.7364, 0.2768], ["Si", 0.7419, 0.2121, 0.0026], ["Ta", 0.551, 0.583, 0.2549], ["O", 0.6276, 0.5025, 0.5977], ["O", 0.3756, 0.0157, 0.3064], ["O", 0.0585, 0.3503, 0.8969], ["O", 0.0627, 0.5396, 0.045], ["Ta", 0.9298, 0.5273, 0.1171], ["N", 0.3137, 0.5791, 0.9528], ["O", 0.2279, 0.784, 0.8701], ["O", 0.664, 0.3186, 0.0315], ["N", 0.5927, 0.9178, 0.9341], ["Si", 0.9103, 0.1591, 0.669], ["Si", 0.017, 0.3472, 0.3038], ["O", 0.5901, 0.959, 0.3236], ["Ta", 0.1553, 0.068, 0.5486], ["O", 0.7665, 0.7332, 0.9523], ["N", 0.135, 0.3809, 0.3881], ["O", 0.4498, 0.8667, 0.4648], ["Ta", 0.1087, 0.4741, 0.5343], ["Si", 0.8216, 0.8951, 0.4661], ["O", 0.3869, 0.2943, 0.6489], ["Si", 0.9887, 0.2324, 0.9106], ["Ta", 0.7068, 0.9883, 0.0325], ["Ta", 0.0577, 0.7902, 0.5239], ["Ta", 0.4059, 0.2421, 0.9848], ["O", 0.5871, 0.675, 0.7413], ["Si", 0.7139, 0.9779, 0.6804], ["N", 0.248, 0.1808, 0.4741], ["O", 0.7522, 0.3922, 0.4459], ["Ta", 0.4211, 0.2324, 0.508], ["Ta", 0.2588, 0.8661, 0.7396], ["Si", 0.3046, 0.9548, 0.2065], ["O", 0.438, 0.5085, 0.7132], ["Ta", 0.302, 0.7209, 0.2269], ["O", 0.0817, 0.0677, 0.2464], ["O", 0.594, 0.0384, 0.7173], ["O", 0.2028, 0.8744, 0.2583], ["O", 0.318, 0.7059, 0.3935], ["O", 0.8542, 0.2662, 0.603], ["O", 0.0079, 0.1155, 0.5817], ["O", 0.4811, 0.0849, 0.483], ["O", 0.3845, 0.845, 0.1678], ["O", 0.1124, 0.5599, 0.8317], ["N", 0.6294, 0.5222, 0.1385], ["O", 0.3277, 0.7819, 0.6235], ["O", 0.4421, 0.3887, 0.0295], ["O", 0.7126, 0.8841, 0.1593], ["O", 0.9494, 0.4532, 0.5112], ["Ta", 0.0371, 0.9232, 0.3007], ["O", 0.2545, 0.2337, 0.0154], ["O", 0.5648, 0.4908, 0.3841], ["O", 0.2563, 0.0369, 0.1128], ["O", 0.725, 0.9543, 0.5437], ["O", 0.7174, 0.8617, 0.7516], ["O", 0.9305, 0.2763, 0.3854], ["O", 0.8806, 0.6718, 0.1443], ["O", 0.2601, 0.3939, 0.7976], ["O", 0.105, 0.6323, 0.5339], ["O", 0.8175, 0.0656, 0.7021], ["O", 0.4809, 0.6546, 0.5429], ["O", 0.0199, 0.7543, 0.9594], ["O", 0.0322, 0.7685, 0.3643], ["O", 0.2655, 0.4646, 0.5812], ["O", 0.1149, 0.8269, 0.6752], ["Si", 0.6796, 0.4552, 0.0215], ["Ta", 0.5098, 0.0452, 0.8562], ["O", 0.1914, 0.6902, 0.1233], ["O", 0.9053, 0.9722, 0.3881], ["O", 0.2251, 0.0206, 0.682], ["N", 0.4072, 0.6008, 0.1778], ["Si", 0.4751, 0.9806, 0.3944], ["O", 0.9501, 0.4626, 0.2612], ["Si", 0.6274, 0.4236, 0.4859], ["Si", 0.339, 0.4181, 0.6878], ["Ta", 0.1726, 0.649, 0.9553], ["Si", 0.1248, 0.4262, 0.8047], ["N", 0.1276, 0.9339, 0.4666], ["O", 0.2479, 0.2364, 0.2423], ["O", 0.3876, 0.9534, 0.8114], ["O", 0.3731, 0.3334, 0.3925], ["Si", 0.5342, 0.5872, 0.6526], ["O", 0.5214, 0.7022, 0.9624], ["O", 0.8174, 0.4756, 0.0161], ["Ta", 0.46, 0.5582, 0.0106], ["Ta", 0.9004, 0.7993, 0.0388], ["O", 0.9788, 0.1842, 0.7836]]}, "structure_after_r2scan": {"lattice_angstrom": [[11.964, -0.073, 0.088], [-0.073, 11.891, 0.056], [0.088, 0.056, 11.547]], "sites_fractional": [["Si", 0.6633, 0.851, 0.2858], ["O", 0.6784, 0.1239, 0.9194], ["O", 0.7472, 0.125, 0.1153], ["Si", 0.2409, 0.2852, 0.3674], ["O", 0.9754, 0.8794, 0.1576], ["O", 0.0485, 0.1471, 0.0011], ["O", 0.0457, 0.2815, 0.1847], ["O", 0.8611, 0.2551, 0.9606], ["O", 0.8483, 0.9449, 0.971], ["O", 0.4456, 0.1958, 0.8295], ["O", 0.7547, 0.816, 0.3799], ["O", 0.6019, 0.5027, 0.9164], ["O", 0.9027, 0.8214, 0.5546], ["O", 0.4747, 0.1084, 0.0248], ["Ta", 0.1513, 0.1653, 0.1281], ["Si", 0.3932, 0.7511, 0.5049], ["O", 0.5597, 0.3032, 0.5033], ["O", 0.0748, 0.4018, 0.6811], ["Si", 0.8679, 0.3408, 0.4924], ["Ta", 0.6394, 0.7682, 0.8681], ["O", 0.586, 0.7393, 0.2767], ["Si", 0.7399, 0.2134, 0.0065], ["Ta", 0.5502, 0.586, 0.2561], ["O", 0.6218, 0.5002, 0.6005], ["O", 0.3803, 0.0134, 0.2988], ["O", 0.057, 0.3513, 0.9044], ["O", 0.0609, 0.5404, 0.0454], ["Ta", 0.9275, 0.5294, 0.1166], ["N", 0.3136, 0.5799, 0.9577], ["O", 0.2304, 0.7859, 0.8776], ["O", 0.6654, 0.3209, 0.0333], ["N", 0.5965, 0.9186, 0.9361], ["Si", 0.9112, 0.1569, 0.6722], ["Si", 0.0154, 0.345, 0.3029], ["O", 0.592, 0.9602, 0.3235], ["Ta", 0.153, 0.0664, 0.5515], ["O", 0.7649, 0.735, 0.953], ["N", 0.1317, 0.378, 0.3874], ["O", 0.449, 0.8693, 0.4656], ["Ta", 0.1049, 0.4736, 0.5352], ["Si", 0.825, 0.8956, 0.4661], ["O", 0.3827, 0.3004, 0.6474], ["Si", 0.9873, 0.233, 0.915], ["Ta", 0.7132, 0.9883, 0.0312], ["Ta", 0.0546, 0.7879, 0.5284], ["Ta", 0.405, 0.2419, 0.9784], ["O", 0.586, 0.677, 0.7392], ["Si", 0.7171, 0.9801, 0.681], ["N", 0.2467, 0.1793, 0.4725], ["O", 0.7511, 0.391, 0.4522], ["Ta", 0.4168, 0.2336, 0.5062], ["Ta", 0.2596, 0.8663, 0.742], ["Si", 0.307, 0.9534, 0.1997], ["O", 0.4315, 0.5138, 0.7127], ["Ta", 0.3042, 0.7211, 0.2251], ["O", 0.0885, 0.0676, 0.2491], ["O", 0.5985, 0.0386, 0.7168], ["O", 0.2066, 0.8741, 0.2572], ["O", 0.3188, 0.7081, 0.3952], ["O", 0.8523, 0.2616, 0.6069], ["O", 0.0066, 0.1127, 0.582], ["O", 0.4772, 0.087, 0.4806], ["O", 0.3826, 0.8446, 0.156], ["O", 0.1177, 0.5596, 0.8316], ["N", 0.6237, 0.5262, 0.1336], ["O", 0.3293, 0.7788, 0.6278], ["O", 0.4414, 0.3881, 0.0242], ["O", 0.7192, 0.8833, 0.1604], ["O", 0.9484, 0.4489, 0.5131], ["Ta", 0.0433, 0.9216, 0.2991], ["O", 0.2544, 0.2312, 0.0051], ["O", 0.5677, 0.489, 0.383], ["O", 0.256, 0.0368, 0.1074], ["O", 0.7334, 0.9634, 0.5415], ["O", 0.7174, 0.8607, 0.7478], ["O", 0.9259, 0.2745, 0.3849], ["O", 0.881, 0.6732, 0.1462], ["O", 0.2578, 0.3937, 0.7997], ["O", 0.0981, 0.6305, 0.5374], ["O", 0.8211, 0.0628, 0.7121], ["O", 0.4829, 0.6568, 0.5387], ["O", 0.0174, 0.7517, 0.9545], ["O", 0.035, 0.7681, 0.3656], ["O", 0.2606, 0.4684, 0.5795], ["O", 0.1173, 0.8252, 0.679], ["Si", 0.6796, 0.4572, 0.0178], ["Ta", 0.5111, 0.0435, 0.8572], ["O", 0.1895, 0.6858, 0.1293], ["O", 0.9093, 0.9681, 0.3827], ["O", 0.2251, 0.0198, 0.6851], ["N", 0.4074, 0.6005, 0.1795], ["Si", 0.4753, 0.9827, 0.392], ["O", 0.9481, 0.4583, 0.2601], ["Si", 0.6259, 0.4212, 0.4874], ["Si", 0.3348, 0.4223, 0.6859], ["Ta", 0.1748, 0.6474, 0.9579], ["Si", 0.1249, 0.4259, 0.8089], ["N", 0.1254, 0.9331, 0.4691], ["O", 0.2498, 0.24, 0.237], ["O", 0.392, 0.9519, 0.8102], ["O", 0.3683, 0.3361, 0.3921], ["Si", 0.532, 0.589, 0.6518], ["O", 0.5204, 0.7009, 0.9627], ["O", 0.8154, 0.4791, 0.0149], ["Ta", 0.4611, 0.5569, 0.0107], ["Ta", 0.902, 0.8, 0.0371], ["O", 0.9812, 0.1868, 0.7851]]}, "run_times": ["r²SCAN and HSE06 on the channel's crystal in our DFT code (4 atoms): 11 s on 16 vCPUs (Intel Xeon).", "melt, quench and vibrations of the glass with PET-MAD, 6 runs (107 atoms): 2,102 to 2,209 s each on 4 vCPUs (AMD EPYC).", "r²SCAN relaxation of the glass in our DFT code, 6 runs (107 atoms): 176 to 230 s each on 16 vCPUs (AMD EPYC, Intel Xeon).", "levels of the glass in our DFT code, once with HSE06 and twice with dielectric-dependent PBE0, 6 runs (107 atoms): 232 to 495 s each on 16 vCPUs (AMD EPYC, Intel Xeon).", "melt and quench of the insulator on the channel with PET-MAD, 10 runs (290 atoms): 1,155 to 1,581 s each on 16 vCPUs (AMD EPYC).", "r²SCAN relaxation of the stack in our DFT code, 10 runs (380 atoms): 465 to 951 s each on 16 vCPUs (AMD EPYC, Intel Xeon)."]}